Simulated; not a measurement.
{"material": "amorphous Zr₀.₆Mg₀.₄O₁.₃₇N₀.₁₅ on InGaAs₂", "family": "amorphous insulators on silicon, germanium and other cubic channels", "design": {"channel": "InGaAs2", "host": "Zr", "guest": "Mg", "share": 0.4, "nitrogen": 0.1}, "what": "one periodic stack of amorphous Zr₀.₆Mg₀.₄O₁.₃₇N₀.₁₅ and InGaAs₂(001), with two interfaces", "formula": "Ga24In24Mg24Zr36As40N10O93", "method": "A stack is periodic, with two abrupt interfaces on InGaAs₂(001), and has no native oxide, interlayer, hydrogen or fixed charge. Both of the channel's faces end in Ga and In. The insulator has just enough extra anions to take the electrons of the faces' cut bonds. The channel is an unstrained, ordered cell of eight atoms, and not a random alloy. The insulator was melted and quenched between the faces by the learned potential PET-MAD, with every mass set to 25 u, under restraints that keep the channel whole, its back bonds free of anions, the anions apart and the film unpolarised. Then r²SCAN relaxed it for up to about eight steps at one k-point, with the channel's inner planes held, and lined up the two sides by the potentials at their atoms. The insulator's edges are medians over 6 cells of the glass alone, which PET-MAD quenched and r²SCAN relaxed. They are from PBE0 with 1/ε∞ of exact exchange, in one snapshot of PET-MAD's zero-point and 300 K vibrations. The channel's edges are HSE06's at r²SCAN's lattice, with the valence edge raised as spin–orbit coupling raises r²SCAN's. The code is our DFT code, but for the channel's lattice and spin–orbit shift and the glass's ε∞, which are VASP's.", "check_against_measurements": {"summary": "This method failed its check, against internal photoemission from one group on 12 channels and photoemission from seven groups on silicon. Between channels, a change in the insulator's conduction edge over the channel's valence edge was 0.68 eV off (root mean square), where 0.5 was allowed and predicting no change gives 0.70. A change of insulator was 0.69 eV off for electrons, against 0.64, and 0.87 for holes, against 0.92. Without silica, both were about twice as far off as predicting no change. Against internal photoemission, the conduction edges of insulators other than silica lay 0.5 eV too low on silicon, on average, and 0.5 eV too high on germanium. Barriers for holes were 0.7 eV too high on average, and Al₂O₃'s and HfO₂'s on silicon 0.9 to 2.3 eV too high. Nine of the alloy channels weren't compared, SiGe among them. The channel's gap, which the barrier for electrons subtracts, is unchecked, as are the density, the permittivity and the bonds.", "properties": {}}, "caveats": ["The potential feels no long-range field, and it sets where the ions near the interface end up, and so the interface's dipole. Melting eight pairs again in r²SCAN moved their mean barriers by up to 0.7 eV, and the standard errors leave that out.", "A stack has a gap if r²SCAN gives it over 0.3 eV at its one k-point. The others are averaged in, and the mean is unsound if they are the majority.", "By our own rule, a cell is partly crystallised if its cations' strongest Bragg peak is over half a perfect crystal's. Glassy ones have 0.15 to 0.4 of it, and some lie between.", "The hybrid's gaps of these glasses can miss those of real films by about 2 eV either way. Silica's is 9.9 eV against a measured 8.9 (Afanas'ev and Stesmans, 2000)."], "this_stack": {"electron_barrier_ev": 2.239, "hole_barrier_ev": 2.38, "r2scan_gap_at_one_k_point_ev": 1.37}, "mean_of_all_stacks": {"electron_barrier_ev": 2.414, "hole_barrier_ev": 2.2, "percent_with_a_gap": 100.0}, "partly_crystallised": false, "strongest_bragg_peak_of_the_cations": 0.274, "mean_atom_of_the_channel_faces": {"bonds_to_insulator_anions": 2.062, "bonds_to_insulator_cations": 0.5, "bonds_along_the_face": 0.0, "share_with_under_four_bonds": 0.0}, "largest_force_left_ev_angstrom": 0.329, "quench_ps": 14.4, "structure_from_learned_potential": {"lattice_angstrom": [[11.782, 0.0, 0.0], [0.0, 11.782, 0.0], [0.0, 0.0, 31.268]], "sites_fractional": [["Ga", 0.9938, 0.0209, 0.4726], ["In", 0.2919, 0.296, 0.4905], ["Ga", 0.0219, 0.5038, 0.472], ["In", 0.2277, 0.7462, 0.4705], ["Ga", 0.5143, 0.0133, 0.4707], ["In", 0.7066, 0.2316, 0.4785], ["Ga", 0.5141, 0.5161, 0.4573], ["In", 0.718, 0.7162, 0.4552], ["As", 0.1283, 0.3634, 0.4303], ["As", 0.3811, 0.1374, 0.4303], ["As", 0.0998, 0.8792, 0.4252], ["As", 0.3812, 0.6424, 0.4213], ["As", 0.6175, 0.3672, 0.4209], ["As", 0.8775, 0.1438, 0.427], ["As", 0.6137, 0.8819, 0.4187], ["As", 0.8942, 0.6162, 0.4241], ["Ga", 0.002, 0.2511, 0.3783], ["In", 0.2502, 0.0029, 0.3803], ["Ga", 0.0004, 0.7498, 0.376], ["In", 0.2492, 0.4994, 0.3788], ["Ga", 0.496, 0.2448, 0.3764], ["In", 0.7584, 0.0077, 0.3769], ["Ga", 0.4994, 0.7561, 0.3739], ["In", 0.7539, 0.4965, 0.3761], ["As", 0.1151, 0.125, 0.3297], ["As", 0.385, 0.375, 0.3297], ["As", 0.1151, 0.625, 0.3297], ["As", 0.385, 0.875, 0.3297], ["As", 0.6151, 0.125, 0.3297], ["As", 0.885, 0.375, 0.3297], ["As", 0.6151, 0.625, 0.3297], ["As", 0.885, 0.875, 0.3297], ["Ga", 0.0, 0.0, 0.2826], ["In", 0.25, 0.25, 0.2826], ["Ga", 0.0, 0.5, 0.2826], ["In", 0.25, 0.75, 0.2826], ["Ga", 0.5, 0.0, 0.2826], ["In", 0.75, 0.25, 0.2826], ["Ga", 0.5, 0.5, 0.2826], ["In", 0.75, 0.75, 0.2826], ["As", 0.1151, 0.375, 0.2355], ["As", 0.385, 0.125, 0.2355], ["As", 0.1151, 0.875, 0.2355], ["As", 0.385, 0.625, 0.2355], ["As", 0.6151, 0.375, 0.2355], ["As", 0.885, 0.125, 0.2355], ["As", 0.6151, 0.875, 0.2355], ["As", 0.885, 0.625, 0.2355], ["Ga", 0.0, 0.25, 0.1884], ["In", 0.25, 0.0, 0.1884], ["Ga", 0.0, 0.75, 0.1884], ["In", 0.25, 0.5, 0.1884], ["Ga", 0.5, 0.25, 0.1884], ["In", 0.75, 0.0, 0.1884], ["Ga", 0.5, 0.75, 0.1884], ["In", 0.75, 0.5, 0.1884], ["As", 0.1151, 0.125, 0.1413], ["As", 0.385, 0.375, 0.1413], ["As", 0.1151, 0.625, 0.1413], ["As", 0.385, 0.875, 0.1413], ["As", 0.6151, 0.125, 0.1413], ["As", 0.885, 0.375, 0.1413], ["As", 0.6151, 0.625, 0.1413], ["As", 0.885, 0.875, 0.1413], ["Ga", 0.9955, 0.004, 0.0952], ["In", 0.2573, 0.2437, 0.0945], ["Ga", 0.0007, 0.5026, 0.0933], ["In", 0.2538, 0.7469, 0.0906], ["Ga", 0.4997, 0.9962, 0.0934], ["In", 0.7504, 0.2528, 0.0942], ["Ga", 0.4945, 0.5071, 0.0931], ["In", 0.7551, 0.7493, 0.0922], ["As", 0.1391, 0.3887, 0.0494], ["As", 0.3856, 0.1164, 0.0439], ["As", 0.108, 0.8787, 0.0488], ["As", 0.3891, 0.6266, 0.0373], ["As", 0.6011, 0.3701, 0.0497], ["As", 0.905, 0.1472, 0.0465], ["As", 0.6272, 0.8842, 0.0434], ["As", 0.8853, 0.6205, 0.0418], ["Ga", 0.0325, 0.2897, 0.996], ["In", 0.2086, 0.0323, 0.002], ["Ga", 0.0086, 0.7504, 0.9975], ["In", 0.2973, 0.4469, 0.9913], ["Ga", 0.5012, 0.2422, 0.9956], ["In", 0.74, 0.0552, 0.0044], ["Ga", 0.5283, 0.752, 0.9933], ["In", 0.7151, 0.5103, 0.0042], ["O", 0.4957, 0.7164, 0.8149], ["O", 0.1339, 0.1765, 0.9656], ["O", 0.0032, 0.583, 0.7805], ["Zr", 0.4923, 0.1436, 0.5689], ["O", 0.5535, 0.7427, 0.5659], ["Mg", 0.9409, 0.3152, 0.5599], ["O", 0.7359, 0.4983, 0.8593], ["Zr", 0.1645, 0.4761, 0.6637], ["O", 0.3036, 0.7839, 0.8899], ["Mg", 0.3704, 0.6606, 0.8527], ["Zr", 0.5728, 0.6427, 0.767], ["O", 0.692, 0.8749, 0.8294], ["O", 0.8243, 0.2961, 0.8836], ["Mg", 0.6168, 0.8778, 0.5348], ["O", 0.3282, 0.1677, 0.5398], ["Mg", 0.8878, 0.0427, 0.6547], ["O", 0.245, 0.6974, 0.8085], ["N", 0.2715, 0.392, 0.5565], ["O", 0.1229, 0.0551, 0.5054], ["O", 0.7193, 0.94, 0.5764], ["O", 0.065, 0.6773, 0.569], ["O", 0.3574, 0.1029, 0.8956], ["O", 0.3246, 0.502, 0.8151], ["Zr", 0.6203, 0.8777, 0.685], ["O", 0.4713, 0.5529, 0.8872], ["O", 0.7518, 0.6456, 0.7713], ["O", 0.3976, 0.9434, 0.7722], ["O", 0.2285, 0.9414, 0.9455], ["O", 0.086, 0.486, 0.6073], ["Mg", 0.6305, 0.864, 0.8939], ["Zr", 0.9421, 0.9926, 0.9213], ["O", 0.974, 0.903, 0.5963], ["O", 0.1216, 0.3339, 0.7962], ["Zr", 0.0934, 0.162, 0.7113], ["O", 0.4091, 0.4066, 0.7405], ["Zr", 0.0749, 0.8463, 0.7133], ["Mg", 0.1516, 0.7992, 0.9252], ["O", 0.1508, 0.5904, 0.4891], ["O", 0.8914, 0.7275, 0.8312], ["O", 0.5013, 0.7618, 0.6604], ["O", 0.0978, 0.5535, 0.8643], ["O", 0.558, 0.5127, 0.6015], ["Zr", 0.8615, 0.3248, 0.6759], ["Zr", 0.0719, 0.6941, 0.8257], ["O", 0.3843, 0.1695, 0.6225], ["Zr", 0.2376, 0.2494, 0.5984], ["O", 0.2988, 0.8165, 0.6183], ["O", 0.9378, 0.2349, 0.739], ["N", 0.9677, 0.8402, 0.9513], ["O", 0.9081, 0.6015, 0.653], ["N", 0.6017, 0.0721, 0.7959], ["O", 0.8494, 0.9789, 0.7795], ["Zr", 0.1298, 0.8169, 0.5954], ["Zr", 0.8782, 0.7852, 0.6431], ["O", 0.0519, 0.3377, 0.6862], ["Zr", 0.4391, 0.3724, 0.8076], ["Mg", 0.5865, 0.6231, 0.6482], ["O", 0.9089, 0.7658, 0.7145], ["Zr", 0.3165, 0.0103, 0.6413], ["Mg", 0.8458, 0.5699, 0.8162], ["Zr", 0.5931, 0.3832, 0.721], ["O", 0.0514, 0.805, 0.8746], ["O", 0.657, 0.1172, 0.8809], ["O", 0.7212, 0.7173, 0.6645], ["Mg", 0.2335, 0.1991, 0.7901], ["O", 0.6427, 0.0445, 0.7132], ["O", 0.2172, 0.7338, 0.7294], ["O", 0.5061, 0.8479, 0.9453], ["N", 0.2246, 0.4287, 0.9256], ["Mg", 0.3544, 0.2899, 0.6977], ["O", 0.4207, 0.9772, 0.5844], ["Mg", 0.1846, 0.4093, 0.8505], ["Mg", 0.7911, 0.8127, 0.7841], ["O", 0.0634, 0.7735, 0.6532], ["Zr", 0.285, 0.5808, 0.7587], ["Zr", 0.4303, 0.4692, 0.5578], ["O", 0.2411, 0.8276, 0.5315], ["N", 0.7989, 0.9281, 0.9006], ["O", 0.8772, 0.3774, 0.6135], ["Zr", 0.4848, 0.0776, 0.7466], ["Zr", 0.7395, 0.3351, 0.8273], ["O", 0.0844, 0.2294, 0.5682], ["Zr", 0.9186, 0.5561, 0.5908], ["O", 0.0904, 0.8521, 0.7801], ["O", 0.456, 0.9788, 0.6806], ["O", 0.2314, 0.9123, 0.6875], ["Mg", 0.5371, 0.8837, 0.8056], ["O", 0.3318, 0.6208, 0.5579], ["Zr", 0.6301, 0.5687, 0.9068], ["Zr", 0.0335, 0.0631, 0.5649], ["O", 0.6293, 0.168, 0.974], ["N", 0.8993, 0.0167, 0.522], ["O", 0.5663, 0.302, 0.8449], ["Zr", 0.5083, 0.1266, 0.8495], ["Zr", 0.4001, 0.8004, 0.563], ["O", 0.161, 0.4945, 0.7291], ["Mg", 0.0106, 0.9799, 0.8043], ["Mg", 0.3935, 0.422, 0.9077], ["Mg", 0.8423, 0.4419, 0.9136], ["O", 0.8689, 0.1324, 0.9449], ["O", 0.61, 0.6309, 0.9713], ["O", 0.8227, 0.1819, 0.8123], ["O", 0.7021, 0.7161, 0.8967], ["Mg", 0.2657, 0.8444, 0.7782], ["O", 0.7815, 0.9208, 0.6611], ["O", 0.2745, 0.6067, 0.6592], ["O", 0.4055, 0.1975, 0.7943], ["O", 0.8835, 0.4067, 0.8039], ["O", 0.1079, 0.2486, 0.8762], ["O", 0.4551, 0.8994, 0.5082], ["O", 0.0129, 0.0066, 0.6968], ["Mg", 0.0026, 0.2088, 0.8217], ["O", 0.4215, 0.6536, 0.7315], ["O", 0.6236, 0.8131, 0.7435], ["N", 0.6059, 0.0972, 0.5121], ["O", 0.8045, 0.162, 0.6835], ["O", 0.0966, 0.1066, 0.7807], ["O", 0.8629, 0.4563, 0.7179], ["O", 0.1764, 0.1395, 0.6492], ["N", 0.6827, 0.3524, 0.6616], ["Zr", 0.8067, 0.6168, 0.7098], ["O", 0.8975, 0.1275, 0.6008], ["Mg", 0.2704, 0.0039, 0.5297], ["O", 0.1199, 0.6638, 0.9649], ["Mg", 0.8527, 0.8578, 0.5498], ["O", 0.5075, 0.2281, 0.7046], ["Mg", 0.7239, 0.2148, 0.9256], ["O", 0.9579, 0.0541, 0.858], ["O", 0.9962, 0.4642, 0.5304], ["Zr", 0.7692, 0.0236, 0.8434], ["O", 0.7631, 0.5107, 0.5673], ["O", 0.4948, 0.9466, 0.8644], ["Zr", 0.3355, 0.7533, 0.6803], ["O", 0.2534, 0.1908, 0.7279], ["O", 0.1851, 0.9896, 0.5866], ["O", 0.5804, 0.4708, 0.7854], ["O", 0.7798, 0.2736, 0.5399], ["O", 0.8423, 0.7147, 0.5851], ["O", 0.3338, 0.3201, 0.8607], ["N", 0.3953, 0.3107, 0.9592], ["Zr", 0.1718, 0.5401, 0.5515], ["Zr", 0.0768, 0.5234, 0.9309], ["O", 0.64, 0.1615, 0.6038], ["O", 0.7432, 0.784, 0.5135], ["O", 0.9095, 0.5939, 0.9159], ["O", 0.4224, 0.4351, 0.4944], ["Mg", 0.6836, 0.6478, 0.5473], ["Mg", 0.9689, 0.2463, 0.9123], ["Zr", 0.8759, 0.7546, 0.8978], ["Zr", 0.7647, 0.0916, 0.5596], ["Zr", 0.6801, 0.3742, 0.5954], ["Mg", 0.6349, 0.1711, 0.6667], ["O", 0.6296, 0.554, 0.7062], ["O", 0.5256, 0.3192, 0.5639], ["O", 0.6166, 0.5953, 0.4896], ["O", 0.6975, 0.4362, 0.9426], ["Zr", 0.3767, 0.9203, 0.9122], ["O", 0.2786, 0.3622, 0.6484], ["Zr", 0.7787, 0.1273, 0.751], ["N", 0.9779, 0.3827, 0.9519], ["Zr", 0.251, 0.2354, 0.9168], ["Zr", 0.0099, 0.4175, 0.7581], ["O", 0.6966, 0.2873, 0.7571]]}, "structure_after_r2scan": {"lattice_angstrom": [[11.782, 0.0, 0.0], [0.0, 11.782, 0.0], [0.0, 0.0, 31.268]], "sites_fractional": [["Ga", 0.9809, 0.0228, 0.47], ["In", 0.288, 0.2855, 0.4927], ["Ga", 0.0133, 0.4977, 0.4721], ["In", 0.2212, 0.7325, 0.4715], ["Ga", 0.5058, 0.9997, 0.4734], ["In", 0.713, 0.1997, 0.4846], ["Ga", 0.5117, 0.501, 0.4593], ["In", 0.7026, 0.7144, 0.4512], ["As", 0.1238, 0.3573, 0.4312], ["As", 0.3804, 0.1336, 0.432], ["As", 0.0945, 0.8718, 0.4265], ["As", 0.3789, 0.6323, 0.4231], ["As", 0.6209, 0.3507, 0.4257], ["As", 0.872, 0.1441, 0.4243], ["As", 0.6011, 0.8816, 0.4165], ["As", 0.8887, 0.6181, 0.4254], ["Ga", 0.0016, 0.252, 0.3772], ["In", 0.2467, 0.9993, 0.3816], ["Ga", 0.9974, 0.7462, 0.3759], ["In", 0.2444, 0.494, 0.3794], ["Ga", 0.496, 0.2426, 0.3776], ["In", 0.7537, 0.0036, 0.3763], ["Ga", 0.4915, 0.7487, 0.3737], ["In", 0.75, 0.4895, 0.3786], ["As", 0.1151, 0.125, 0.3297], ["As", 0.385, 0.375, 0.3297], ["As", 0.1151, 0.625, 0.3297], ["As", 0.385, 0.875, 0.3297], ["As", 0.6151, 0.125, 0.3297], ["As", 0.885, 0.375, 0.3297], ["As", 0.6151, 0.625, 0.3297], ["As", 0.885, 0.875, 0.3297], ["Ga", 0.0, 0.0, 0.2826], ["In", 0.25, 0.25, 0.2826], ["Ga", 0.0, 0.5, 0.2826], ["In", 0.25, 0.75, 0.2826], ["Ga", 0.5, 0.0, 0.2826], ["In", 0.75, 0.25, 0.2826], ["Ga", 0.5, 0.5, 0.2826], ["In", 0.75, 0.75, 0.2826], ["As", 0.1151, 0.375, 0.2355], ["As", 0.385, 0.125, 0.2355], ["As", 0.1151, 0.875, 0.2355], ["As", 0.385, 0.625, 0.2355], ["As", 0.6151, 0.375, 0.2355], ["As", 0.885, 0.125, 0.2355], ["As", 0.6151, 0.875, 0.2355], ["As", 0.885, 0.625, 0.2355], ["Ga", 0.0, 0.25, 0.1884], ["In", 0.25, 0.0, 0.1884], ["Ga", 0.0, 0.75, 0.1884], ["In", 0.25, 0.5, 0.1884], ["Ga", 0.5, 0.25, 0.1884], ["In", 0.75, 0.0, 0.1884], ["Ga", 0.5, 0.75, 0.1884], ["In", 0.75, 0.5, 0.1884], ["As", 0.1151, 0.125, 0.1413], ["As", 0.385, 0.375, 0.1413], ["As", 0.1151, 0.625, 0.1413], ["As", 0.385, 0.875, 0.1413], ["As", 0.6151, 0.125, 0.1413], ["As", 0.885, 0.375, 0.1413], ["As", 0.6151, 0.625, 0.1413], ["As", 0.885, 0.875, 0.1413], ["Ga", 0.9961, 0.0039, 0.0955], ["In", 0.2598, 0.2413, 0.0946], ["Ga", 0.0004, 0.5028, 0.0944], ["In", 0.2551, 0.7449, 0.0907], ["Ga", 0.503, 0.9949, 0.0927], ["In", 0.7523, 0.25, 0.0941], ["Ga", 0.4949, 0.5064, 0.0928], ["In", 0.7529, 0.7504, 0.0921], ["As", 0.1415, 0.3916, 0.0524], ["As", 0.3898, 0.1153, 0.0443], ["As", 0.1083, 0.8777, 0.0503], ["As", 0.3888, 0.6244, 0.0374], ["As", 0.602, 0.3668, 0.0509], ["As", 0.9072, 0.1461, 0.047], ["As", 0.6309, 0.8863, 0.0419], ["As", 0.8852, 0.6191, 0.0437], ["Ga", 0.0347, 0.2872, 0.0008], ["In", 0.2119, 0.0298, 0.0041], ["Ga", 0.0041, 0.7523, 0.0], ["In", 0.299, 0.4377, 0.9935], ["Ga", 0.5083, 0.2409, 0.9955], ["In", 0.7551, 0.0477, 0.0], ["Ga", 0.5289, 0.7519, 0.9938], ["In", 0.7184, 0.5067, 0.0061], ["O", 0.4915, 0.7201, 0.8147], ["O", 0.1454, 0.1809, 0.9735], ["O", 0.069, 0.5721, 0.7884], ["Zr", 0.4814, 0.1295, 0.5713], ["O", 0.5423, 0.7326, 0.5684], ["Mg", 0.933, 0.3111, 0.562], ["O", 0.7195, 0.4888, 0.8644], ["Zr", 0.1453, 0.4467, 0.6622], ["O", 0.2967, 0.7836, 0.8896], ["Mg", 0.3618, 0.6649, 0.8497], ["Zr", 0.5461, 0.6462, 0.7631], ["O", 0.6873, 0.8673, 0.8258], ["O", 0.8305, 0.2941, 0.8847], ["Mg", 0.6022, 0.8807, 0.5417], ["O", 0.3218, 0.15, 0.5397], ["Mg", 0.8804, 0.038, 0.6672], ["O", 0.24, 0.7175, 0.8045], ["N", 0.2587, 0.3728, 0.5586], ["O", 0.1111, 0.0467, 0.5027], ["O", 0.7338, 0.9101, 0.5813], ["O", 0.0564, 0.6609, 0.5715], ["O", 0.3594, 0.1036, 0.8967], ["O", 0.3102, 0.5084, 0.8162], ["Zr", 0.5961, 0.8814, 0.6828], ["O", 0.4611, 0.552, 0.8888], ["O", 0.7292, 0.6484, 0.7679], ["O", 0.3858, 0.9527, 0.7756], ["O", 0.2312, 0.9392, 0.9476], ["O", 0.065, 0.4728, 0.6066], ["Mg", 0.6267, 0.8517, 0.8899], ["Zr", 0.9431, 0.9782, 0.9149], ["O", 0.9715, 0.8841, 0.5724], ["O", 0.1009, 0.3343, 0.8109], ["Zr", 0.0939, 0.1573, 0.7125], ["O", 0.4022, 0.4003, 0.7424], ["Zr", 0.0448, 0.8251, 0.7118], ["Mg", 0.1527, 0.7962, 0.9271], ["O", 0.1422, 0.5801, 0.4913], ["O", 0.8986, 0.7006, 0.8362], ["O", 0.4721, 0.7581, 0.6618], ["O", 0.111, 0.5806, 0.8749], ["O", 0.5374, 0.4967, 0.6062], ["Zr", 0.8654, 0.325, 0.6784], ["Zr", 0.0747, 0.7112, 0.8305], ["O", 0.3713, 0.1473, 0.622], ["Zr", 0.224, 0.2249, 0.601], ["O", 0.2752, 0.8098, 0.6198], ["O", 0.962, 0.2678, 0.7374], ["N", 0.9531, 0.8379, 0.9544], ["O", 0.8818, 0.6227, 0.646], ["N", 0.5925, 0.0751, 0.794], ["O", 0.8267, 0.9815, 0.7743], ["Zr", 0.1127, 0.8091, 0.5903], ["Zr", 0.8357, 0.7968, 0.627], ["O", 0.044, 0.2938, 0.6657], ["Zr", 0.4294, 0.3796, 0.808], ["Mg", 0.5647, 0.6283, 0.6431], ["O", 0.8836, 0.7583, 0.7216], ["Zr", 0.3052, 0.9882, 0.6446], ["Mg", 0.7933, 0.5822, 0.8199], ["Zr", 0.5819, 0.3866, 0.7213], ["O", 0.0407, 0.8234, 0.8794], ["O", 0.6573, 0.122, 0.8777], ["O", 0.6962, 0.7251, 0.6584], ["Mg", 0.2247, 0.2068, 0.7943], ["O", 0.6227, 0.0438, 0.7124], ["O", 0.1576, 0.6909, 0.719], ["O", 0.5027, 0.8395, 0.9441], ["N", 0.2154, 0.4186, 0.9291], ["Mg", 0.3455, 0.29, 0.6997], ["O", 0.4289, 0.9529, 0.5902], ["Mg", 0.1852, 0.4347, 0.8534], ["Mg", 0.7677, 0.8182, 0.7721], ["O", 0.0139, 0.8126, 0.647], ["Zr", 0.2342, 0.5763, 0.7613], ["Zr", 0.4177, 0.4511, 0.5614], ["O", 0.2262, 0.8136, 0.5329], ["N", 0.7934, 0.9189, 0.8981], ["O", 0.8614, 0.3776, 0.6139], ["Zr", 0.4629, 0.0814, 0.7456], ["Zr", 0.7331, 0.3315, 0.8295], ["O", 0.0696, 0.217, 0.5702], ["Zr", 0.9032, 0.5516, 0.588], ["O", 0.074, 0.8487, 0.778], ["O", 0.4382, 0.9832, 0.685], ["O", 0.2295, 0.8821, 0.6981], ["Mg", 0.5282, 0.8866, 0.8041], ["O", 0.3216, 0.605, 0.5596], ["Zr", 0.6186, 0.562, 0.9108], ["Zr", 0.023, 0.0537, 0.5609], ["O", 0.6354, 0.1635, 0.9747], ["N", 0.8761, 0.0338, 0.5182], ["O", 0.5585, 0.3063, 0.8451], ["Zr", 0.502, 0.1295, 0.8495], ["Zr", 0.3869, 0.7906, 0.5655], ["O", 0.1493, 0.4465, 0.7275], ["Mg", 0.9914, 0.9869, 0.7899], ["Mg", 0.3857, 0.4181, 0.9087], ["Mg", 0.8379, 0.4384, 0.9165], ["O", 0.869, 0.1175, 0.9436], ["O", 0.6118, 0.629, 0.9743], ["O", 0.8181, 0.1839, 0.8111], ["O", 0.6986, 0.7044, 0.8961], ["Mg", 0.2517, 0.8589, 0.7679], ["O", 0.7657, 0.9231, 0.6641], ["O", 0.2528, 0.5806, 0.6523], ["O", 0.3983, 0.2015, 0.7973], ["O", 0.8565, 0.4334, 0.803], ["O", 0.0976, 0.2025, 0.8853], ["O", 0.4282, 0.8945, 0.51], ["O", 0.0074, 0.0033, 0.7076], ["Mg", 0.0019, 0.1918, 0.8296], ["O", 0.3806, 0.6535, 0.7346], ["O", 0.6025, 0.8172, 0.7408], ["N", 0.5997, 0.0697, 0.5181], ["O", 0.7998, 0.1646, 0.6921], ["O", 0.091, 0.1143, 0.7821], ["O", 0.8828, 0.474, 0.7129], ["O", 0.1784, 0.1083, 0.6548], ["N", 0.6806, 0.3493, 0.6644], ["Zr", 0.7879, 0.6193, 0.7043], ["O", 0.8945, 0.0929, 0.6072], ["Mg", 0.2589, 0.9911, 0.5258], ["O", 0.1192, 0.6666, 0.9696], ["Mg", 0.843, 0.8541, 0.5343], ["O", 0.5001, 0.2314, 0.7045], ["Mg", 0.7249, 0.2078, 0.9248], ["O", 0.9442, 0.0353, 0.8501], ["O", 0.9811, 0.4562, 0.5296], ["Zr", 0.7642, 0.0154, 0.8417], ["O", 0.7406, 0.5076, 0.568], ["O", 0.4954, 0.9479, 0.8644], ["Zr", 0.3065, 0.7221, 0.6791], ["O", 0.2552, 0.1842, 0.7317], ["O", 0.1767, 0.9888, 0.5844], ["O", 0.5644, 0.4819, 0.7853], ["O", 0.7706, 0.256, 0.547], ["O", 0.8292, 0.7055, 0.5706], ["O", 0.3192, 0.3223, 0.8617], ["N", 0.4, 0.3112, 0.9606], ["Zr", 0.1613, 0.5256, 0.5537], ["Zr", 0.075, 0.5244, 0.9373], ["O", 0.6272, 0.1327, 0.6088], ["O", 0.7107, 0.7951, 0.508], ["O", 0.9074, 0.5879, 0.9229], ["O", 0.4215, 0.4236, 0.4977], ["Mg", 0.6755, 0.6485, 0.5425], ["Mg", 0.9646, 0.2418, 0.9193], ["Zr", 0.8707, 0.7436, 0.9006], ["Zr", 0.7586, 0.0773, 0.5687], ["Zr", 0.6718, 0.3717, 0.5982], ["Mg", 0.6298, 0.1731, 0.6688], ["O", 0.6106, 0.5578, 0.703], ["O", 0.5199, 0.3018, 0.5675], ["O", 0.6162, 0.5888, 0.4867], ["O", 0.6929, 0.4307, 0.9458], ["Zr", 0.3755, 0.9178, 0.9115], ["O", 0.2696, 0.3417, 0.6479], ["Zr", 0.7388, 0.1252, 0.7547], ["N", 0.9734, 0.3794, 0.9572], ["Zr", 0.2437, 0.228, 0.9181], ["Zr", 0.9988, 0.4174, 0.7681], ["O", 0.6858, 0.2981, 0.7599]]}, "definitions": "The barrier for holes is the channel's valence edge less the insulator's, and that for electrons is the insulator's conduction edge less the channel's. By our own rule, the glass's valence edge passes over one filled level for every 20 anions, which in oxides usually puts it 0.2 to 0.7 eV under the highest, and with nitrogen can put it further. Its conduction edge passes over up to as many empty levels that are spread over fewer than ten atoms.", "run_times": ["r²SCAN and HSE06 on the channel's crystal in our DFT code (8 atoms): 279 s on 16 vCPUs (AMD EPYC).", "melt, quench and vibrations of the glass with PET-MAD, 6 runs (109 atoms): 969 to 1,098 s each on 4 vCPUs (Intel Xeon).", "r²SCAN relaxation of the glass in our DFT code, 6 runs (109 atoms): 241 to 505 s each on 16 vCPUs (AMD EPYC, Intel Xeon).", "levels of the glass in our DFT code, once with HSE06 and twice with dielectric-dependent PBE0, 6 runs (109 atoms): 255 to 467 s each on 16 vCPUs (AMD EPYC, Intel Xeon).", "melt and quench of the insulator on the channel with PET-MAD, 10 runs (251 atoms): 549 to 1,297 s each on 16 vCPUs (AMD EPYC, Intel Xeon).", "r²SCAN relaxation of the stack in our DFT code, 10 runs (251 atoms): 328 to 954 s each on 16 vCPUs (AMD EPYC, Intel Xeon)."]}